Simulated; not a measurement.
{"formula": "Sc12Fe6Sn", "space_group": "Im-3", "property": "magnetic moments under pressure", "method": {"name": "r²SCAN, from cells of slightly less and more volume with the shape and atoms relaxed, at 0 K", "program": "dft", "known_error": "In our tests of r²SCAN on three strongly magnetic metals, the net moment's fall with pressure was within 12% of the measured one in two of them, but three times too small in YFe₂, and in 29 crystals whose d ln m/d ln V was 1 or more, another meta-GGA found no magnetic order in half, and typically differed by a factor of two in the rest."}, "notes": ["The values leave out spin–orbit coupling.", "The remaining notes are on the crystal's structure and ground state.", "r²SCAN puts the magnetic metals Cr, Fe and Co too low in energy beside many of their compounds, so one that has been made can seem unstable, most of all where that element is among its competing phases.", "r²SCAN can give a metal moments that are too large, or that the real one lacks, and can choose the wrong order."], "structure": {"cell": {"a": 9.097}, "sites": [["Sc", "24g", 0, 0.1957, 0.2933], ["Fe", "12e", 0.1173, 0, 0.5], ["Sn", "2a", 0, 0, 0]], "relaxed_in": "r²SCAN", "starting_structure": "a calculated one from the Alexandria database"}, "values": {"log_moment_slope_with_log_volume": 1.22, "hydrostatic_bulk_modulus_GPa": 72.3}, "ground_state": {"method": "r²SCAN", "program": "dft", "energy_above_hull_meV_per_atom": 95, "magnetic_order": "ferromagnetic"}, "notes_on_the_results": {"notes": ["With 2% less and more volume (steps of 0.02 in ln V), and the shape and atoms relaxed, in the same magnetic order, the pressure changes by +1.51 and −1.39 GPa, which is a bulk modulus of 72.3 GPa.", "The integral of the spin density's size, which is 1.01 μB per atom, changes by −2.47% when squeezed and by +2.42% when stretched, so d ln m/d ln V is 1.22. The net moment changes by −0.189 and +0.181 μB per formula unit."]}, "run_times": {"this_property": ["r²SCAN relaxation in a fixed cell, 3 runs (19 atoms, 256 k-points, spin-polarised): from 50 s (2 steps) to 71 s (4 steps) on 16 vCPUs (Intel Xeon), summing to 3.1 min."]}}